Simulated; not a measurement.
{"material": "amorphous SiO₂/largely crystalline HfO₂ with an oxide layer of 75% B and 25% Ti", "family": "dipole layers between amorphous silica and largely crystalline hafnia", "design": {"dopant": "B", "codopant": "Ti", "share": 25}, "added_cations_1e14_per_cm2": {"B": 5.44, "Ti": 1.81}, "method": "Learned potentials made this structure. NEP89 quenched the two films, and PET-MAD relaxed them, and then, with every mass set to 25 u, melted the middle of the stack at 5000 K, held it at 3200 K for 4.5 ps, cooled it to 1400 K in 9 ps and then to 100 K, and relaxed it. r²SCAN at 500 eV (PAW, Γ point, dipole correction) then relaxed it for up to 12 steps, towards 0.12 eV/Å. Atoms tagged 0 stayed where the potentials put them, and those tagged 2 moved as one body. The undoped stacks' and crystalline oxides' values were calculated beforehand in the DFT code, with the same PAW files. A threshold shift is the vacuum step of a blank, which is the same stack with a layer of HfO₂, less this stack's.", "check_against_measurements": "This method missed its check: for six elements, differences between mean shifts were 0.32 V off, where 0.25 was allowed and predicting no change gives 0.44. That supports a large change's direction, and not its size. The other quantities are unchecked. No measured shift was compared for B. Measured with Ti alone, in other stacks: about +0.25 V for 1 nm of its oxide (Maeng et al., Applied Physics Letters 96, 082905, 2010).", "limits": "There is no silicon channel, gate metal or fixed charge, and the layer was put at the interface by hand. The potentials have no explicit long-range electrostatics. PET-MAD's energies favour large dipoles more than r²SCAN's do, so it probably exaggerates differences between layers. The slab's free faces can set its gap. The melt's height is fixed by an assumed volume for each oxide, which the added thickness mostly repeats.", "note": "This is one small glass. Its step scatters from glass to glass by 0.6 to 1.2 V, depending on the layer, so only the mean of many is a prediction. A state's shares are as the DFT code divides it among the atoms, and another division would give other shares.", "zero_of_the_shifts": "The blank only adds HfO₂ to HfO₂, which should shift nothing, yet its vacuum step lies 0.26 ± 0.05 V from that of the stack with no layer, for an unknown cause. So the zero of these shifts is unsure by about that much, and those from the blank were mostly more negative than the measured ones. This layer's mean shift is negative from the blank and positive from the stack with no layer, so the calculation doesn't show which way it moves a threshold.", "threshold_shift_of_all_cells_V": {"mean": -0.088, "standard_error": 0.072, "cells": 128, "mean_from_the_stack_with_no_layer": 0.177}, "r2SCAN": {"vacuum_step_hafnia_less_silica_eV": -0.549, "slab_gap_eV": 3.387, "highest_filled_state_shares": {"Si": 0.0, "O": 0.96, "Hf": 0.04, "B": 0.0, "Ti": 0.0}, "lowest_empty_state_shares": {"Si": 0.01, "O": 0.22, "Hf": 0.06, "B": 0.01, "Ti": 0.71}, "threshold_shift_V": -1.067, "largest_force_left_eV_per_angstrom": 0.286, "dopants": {"B": {"effective_coordination_number": 2.96, "oxygen_bond_angstrom": 1.368, "share_of_its_oxygens_on_Si": 0.25, "share_of_its_oxygens_on_Hf": 0.69}, "Ti": {"effective_coordination_number": 3.67, "oxygen_bond_angstrom": 1.843, "share_of_its_oxygens_on_Si": 0.11, "share_of_its_oxygens_on_Hf": 1.0}}, "Si_O_Si_bridges": 44, "oxygens_on_one_Si": 8, "O_O_bonds": 0}, "structure_from_the_learned_potentials": {"cell_angstrom": [10.5, 10.5, 29.0], "elements": "Si O Si O O O O O O Si O O O O Si Si O Si O Si O O O O Si O Si Si O O Si O O Si Si Si O O O Si O Si O O O Si Si Si Si O O O O O O O O O O O Si Si O O Si O O Si O O O O Hf O O O O O O O O O O O Hf Hf Hf O Hf O O O O O Hf Hf O O Hf O Hf O O O Hf O O O O Hf Hf O O Hf O O O O Hf Hf O O Hf Hf O O Hf O O Hf O O O Hf Hf O O O Hf O Hf O Hf O B O O O B Ti Ti O O O B B B O O O O O O O B", "tags": "111010101100101011100001100001100000100110101101111001101110001000011100111121222112111212221112212122221211222122212111211211122111122112212222111111111111111111111", "positions_angstrom": [[6.283, 9.64, 11.083], [0.189, 1.132, 10.681], [2.684, 8.26, 11.93], [9.895, 1.526, 6.366], [6.309, 2.572, 12.413], [2.95, 8.216, 5.644], [6.484, 8.954, 12.555], [3.954, 6.67, 9.069], [1.844, 2.928, 15.793], [1.735, 10.296, 13.915], [7.539, 0.433, 5.597], [5.524, 9.154, 5.569], [1.271, 7.482, 11.873], [8.316, 4.594, 8.009], [10.459, 1.661, 12.215], [4.426, 3.384, 8.892], [3.601, 2.234, 12.52], [7.26, 4.367, 9.199], [2.186, 2.696, 10.377], [0.412, 2.685, 6.909], [1.203, 8.597, 7.555], [1.874, 0.763, 8.533], [1.94, 2.366, 6.493], [8.169, 4.542, 12.24], [2.878, 5.752, 13.373], [10.326, 4.081, 6.344], [7.068, 9.426, 6.039], [8.041, 10.284, 8.639], [0.317, 2.795, 8.538], [5.634, 8.521, 10.104], [2.388, 3.177, 11.914], [9.375, 7.399, 7.589], [2.1, 6.208, 7.138], [9.219, 7.242, 5.972], [4.06, 9.236, 6.298], [2.875, 1.327, 7.343], [0.918, 2.934, 12.563], [3.12, 4.274, 8.563], [8.546, 5.795, 5.647], [7.736, 3.03, 11.795], [8.891, 2.022, 12.337], [1.636, 7.568, 6.365], [7.724, 8.032, 15.425], [5.764, 4.244, 8.538], [7.619, 3.081, 10.165], [4.987, 1.98, 11.674], [8.265, 1.59, 6.474], [4.262, 8.232, 9.323], [0.451, 6.818, 10.653], [4.753, 2.92, 10.39], [7.592, 10.144, 10.206], [0.289, 7.352, 5.439], [3.415, 0.221, 6.3], [2.703, 4.755, 12.087], [3.127, 8.664, 10.425], [9.588, 9.929, 8.303], [7.588, 5.636, 10.204], [5.284, 0.431, 11.294], [0.499, 0.554, 13.248], [7.849, 1.303, 8.053], [10.303, 8.498, 8.353], [2.657, 5.803, 8.613], [1.422, 5.974, 9.671], [7.112, 9.356, 7.671], [8.732, 4.411, 6.466], [4.313, 8.902, 7.85], [8.168, 8.371, 5.438], [1.116, 1.811, 9.54], [2.659, 9.642, 12.758], [10.368, 8.098, 9.887], [4.19, 2.051, 7.989], [7.878, 3.098, 5.973], [8.199, 6.037, 15.705], [9.293, 2.669, 15.646], [1.207, 3.045, 19.904], [2.846, 0.364, 17.608], [0.826, 4.162, 23.561], [6.201, 3.155, 18.791], [4.327, 4.163, 23.561], [0.826, 9.412, 23.562], [9.578, 1.753, 21.552], [4.325, 0.673, 19.915], [3.109, 2.856, 18.243], [7.827, 9.411, 23.561], [6.076, 8.251, 14.388], [5.343, 4.659, 15.618], [6.06, 5.075, 18.944], [4.328, 9.411, 23.562], [2.512, 9.243, 16.445], [6.078, 9.729, 21.742], [6.075, 1.756, 21.552], [9.578, 9.728, 21.741], [8.729, 9.828, 17.35], [0.687, 9.193, 17.333], [9.633, 8.852, 15.828], [2.576, 8.261, 23.132], [4.324, 6.971, 23.499], [10.145, 5.039, 15.383], [9.578, 3.012, 23.134], [1.462, 5.99, 14.119], [4.328, 5.596, 22.031], [7.829, 4.162, 23.562], [7.83, 6.97, 23.502], [4.328, 1.722, 23.509], [9.562, 6.395, 19.18], [2.577, 4.48, 21.743], [9.831, 7.104, 14.551], [4.739, 9.105, 15.985], [9.578, 4.476, 21.739], [6.078, 3.011, 23.135], [9.578, 8.26, 23.133], [8.076, 0.939, 19.689], [0.827, 6.97, 23.506], [4.329, 0.349, 22.036], [2.571, 7.007, 21.548], [4.242, 5.292, 19.851], [0.828, 1.721, 23.508], [7.322, 1.77, 14.843], [0.172, 3.506, 16.699], [2.459, 1.334, 19.395], [2.579, 1.759, 21.554], [4.202, 5.43, 17.147], [9.811, 2.444, 19.52], [2.577, 3.013, 23.136], [0.683, 0.419, 19.898], [1.115, 9.112, 14.867], [2.405, 4.572, 19.314], [6.078, 4.479, 21.744], [6.078, 7.004, 21.55], [6.149, 1.269, 19.21], [0.849, 5.739, 19.897], [1.851, 5.224, 17.462], [9.634, 4.157, 18.419], [7.828, 0.346, 22.034], [0.827, 5.598, 22.032], [9.707, 8.359, 19.397], [9.739, 5.964, 11.272], [7.827, 1.72, 23.504], [0.829, 0.348, 22.035], [4.701, 2.754, 15.882], [7.83, 5.595, 22.032], [9.58, 7.004, 21.55], [6.077, 8.261, 23.132], [2.578, 9.732, 21.745], [7.687, 0.476, 14.954], [6.51, 10.213, 15.217], [8.852, 10.362, 14.751], [6.227, 6.292, 14.591], [2.936, 5.993, 17.019], [3.186, 1.985, 16.388], [9.97, 9.886, 18.601], [0.01, 1.736, 17.852], [5.801, 0.304, 17.462], [3.571, 7.186, 12.836], [8.045, 2.858, 15.209], [0.217, 6.06, 14.646], [8.488, 5.429, 11.228], [9.256, 6.843, 17.23], [3.877, 5.062, 14.386], [6.733, 5.523, 17.132], [7.414, 4.08, 15.162], [2.764, 7.285, 16.667], [2.732, 0.446, 15.042], [7.758, 5.685, 19.836], [5.66, 10.108, 16.331]]}, "structure_after_r2SCAN": {"cell_angstrom": [10.5, 10.5, 29.0], "elements": "Si O Si O O O O O O Si O O O O Si Si O Si O Si O O O O Si O Si Si O O Si O O Si Si Si O O O Si O Si O O O Si Si Si Si O O O O O O O O O O O Si Si O O Si O O Si O O O O Hf O O O O O O O O O O O Hf Hf Hf O Hf O O O O O Hf Hf O O Hf O Hf O O O Hf O O O O Hf Hf O O Hf O O O O Hf Hf O O Hf Hf O O Hf O O Hf O O O Hf Hf O O O Hf O Hf O Hf O B O O O B Ti Ti O O O B B B O O O O O O O B", "tags": "111010101100101011100001100001100000100110101101111001101110001000011100111121222112111212221112212122221211222122212111211211122111122112212222111111111111111111111", "positions_angstrom": [[6.308, 9.615, 11.084], [0.195, 1.135, 10.676], [2.67, 8.242, 11.881], [9.895, 1.526, 6.366], [6.314, 2.573, 12.397], [2.95, 8.216, 5.644], [6.575, 8.897, 12.517], [3.954, 6.67, 9.069], [1.988, 2.82, 15.749], [1.78, 10.278, 13.844], [7.539, 0.433, 5.597], [5.524, 9.154, 5.569], [1.251, 7.476, 11.86], [8.316, 4.594, 8.009], [10.482, 1.682, 12.205], [4.426, 3.384, 8.892], [3.607, 2.192, 12.503], [7.259, 4.37, 9.2], [2.207, 2.684, 10.356], [0.412, 2.685, 6.909], [1.203, 8.597, 7.555], [1.874, 0.763, 8.533], [1.94, 2.366, 6.493], [8.154, 4.551, 12.236], [2.933, 5.724, 13.329], [10.326, 4.081, 6.344], [7.068, 9.426, 6.039], [8.041, 10.284, 8.639], [0.317, 2.795, 8.538], [5.621, 8.518, 10.106], [2.42, 3.162, 11.892], [9.375, 7.399, 7.589], [2.1, 6.208, 7.138], [9.219, 7.242, 5.972], [4.06, 9.236, 6.298], [2.875, 1.327, 7.343], [0.937, 2.964, 12.526], [3.12, 4.274, 8.563], [8.546, 5.795, 5.647], [7.742, 3.033, 11.797], [8.916, 2.041, 12.325], [1.636, 7.568, 6.365], [7.841, 7.96, 15.428], [5.764, 4.244, 8.538], [7.638, 3.092, 10.164], [5.003, 1.956, 11.669], [8.265, 1.59, 6.474], [4.26, 8.229, 9.316], [0.441, 6.807, 10.642], [4.766, 2.887, 10.377], [7.604, 10.13, 10.2], [0.289, 7.352, 5.439], [3.415, 0.221, 6.3], [2.804, 4.724, 12.038], [3.09, 8.651, 10.37], [9.588, 9.929, 8.303], [7.566, 5.641, 10.202], [5.31, 0.401, 11.318], [0.544, 0.591, 13.242], [7.849, 1.303, 8.053], [10.303, 8.498, 8.353], [2.657, 5.803, 8.613], [1.421, 5.966, 9.666], [7.112, 9.356, 7.671], [8.732, 4.411, 6.466], [4.313, 8.902, 7.85], [8.168, 8.371, 5.438], [1.121, 1.81, 9.537], [2.661, 9.653, 12.646], [10.363, 8.093, 9.881], [4.19, 2.051, 7.989], [7.878, 3.098, 5.973], [8.295, 5.96, 15.745], [9.19, 2.642, 15.928], [1.794, 2.93, 19.752], [3.162, 0.252, 17.488], [1.396, 3.939, 23.471], [6.846, 2.852, 18.777], [4.898, 3.939, 23.471], [1.397, 9.188, 23.471], [10.149, 1.53, 21.462], [4.862, 0.484, 19.82], [3.57, 2.705, 18.079], [8.397, 9.187, 23.47], [6.207, 8.186, 14.371], [5.368, 4.665, 15.658], [6.666, 4.77, 19.067], [4.899, 9.188, 23.471], [2.619, 9.187, 16.329], [6.648, 9.505, 21.651], [6.646, 1.532, 21.462], [10.149, 9.504, 21.65], [8.864, 9.6, 17.416], [0.841, 9.254, 17.209], [9.758, 8.806, 15.801], [3.147, 8.037, 23.042], [4.894, 6.747, 23.409], [10.17, 4.886, 15.249], [10.148, 2.788, 23.044], [1.488, 5.881, 14.025], [4.898, 5.372, 21.941], [8.4, 3.938, 23.472], [8.4, 6.746, 23.412], [4.899, 1.498, 23.418], [10.114, 6.22, 19.124], [3.147, 4.257, 21.653], [9.919, 7.026, 14.581], [4.901, 9.003, 15.944], [10.148, 4.252, 21.649], [6.648, 2.787, 23.045], [10.148, 8.037, 23.042], [8.629, 0.533, 19.68], [1.398, 6.746, 23.415], [4.899, 0.126, 21.946], [3.142, 6.783, 21.458], [4.805, 5.019, 19.743], [1.398, 1.497, 23.417], [7.42, 1.738, 14.734], [0.312, 3.428, 16.669], [2.999, 1.185, 19.31], [3.15, 1.535, 21.463], [4.013, 5.321, 17.148], [10.416, 2.325, 19.527], [3.148, 2.789, 23.046], [1.21, 0.312, 19.784], [1.188, 9.066, 14.752], [2.953, 4.491, 19.019], [6.649, 4.255, 21.653], [6.649, 6.781, 21.459], [6.703, 0.968, 19.14], [1.439, 5.587, 19.804], [1.742, 5.126, 17.3], [10.046, 4.03, 18.492], [8.399, 0.122, 21.944], [1.397, 5.374, 21.942], [10.204, 8.2, 19.307], [9.732, 5.94, 11.239], [8.398, 1.496, 23.413], [1.399, 0.125, 21.945], [4.843, 2.724, 15.681], [8.4, 5.372, 21.942], [10.151, 6.78, 21.46], [6.648, 8.038, 23.041], [3.149, 9.509, 21.654], [7.789, 0.449, 14.89], [6.612, 10.168, 15.096], [8.972, 10.346, 14.792], [6.286, 6.247, 14.651], [2.79, 5.918, 16.838], [3.38, 1.897, 16.262], [10.14, 9.804, 18.636], [0.282, 1.628, 17.773], [6.112, 0.158, 17.384], [3.568, 7.172, 12.769], [8.034, 2.83, 15.279], [0.26, 5.943, 14.584], [8.474, 5.425, 11.218], [9.404, 6.638, 17.25], [3.932, 5.097, 14.382], [6.76, 5.399, 17.216], [7.408, 4.049, 15.171], [2.696, 7.193, 16.428], [2.839, 0.371, 14.943], [8.348, 5.513, 19.818], [5.842, 10.001, 16.262]]}, "run_times": ["melt and quench of 2 cells with the learned potential PET-MAD, 64 runs (165 atoms): 2,406 to 5,073 s each on 4 vCPUs (AMD EPYC, Intel Xeon).", "r²SCAN relaxation, 128 runs (165 atoms): 118 to 1,093 s each on 16 vCPUs (AMD EPYC, Intel Xeon).", "HSE06 single point, 4 runs (165 atoms): 463 to 652 s each on 16 vCPUs (AMD EPYC, Intel Xeon)."]}